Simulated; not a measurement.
{"film": "amorphous In–Zn oxide (In:Zn = 1:3)", "defect": "an oxygen vacancy", "method": "Plane-wave PAW DFT in VASP 6.6.1, with the potentials In_d, Ga_d_GW, Zn, O and H, at 450 eV, in a periodic amorphous cell of about 72 metal atoms, made self-consistent at the one k-point (¼, ¼, ¼). Each run begins with a rough one in PBEsol, which in a charged cell gives a BRMIX warning, as it starts from neutral atoms. Every run is a single point at a structure that r²SCAN relaxed in our DFT code, in a cell that a learned potential had quenched. A defect's structure is a minimum from a search about one site. It needn't be the lowest there, nor its charge the stable one. The cell has one defect for about 100 O, and a uniform background cancels any charge. Its O are matched to the perfect film's by the least movement, which also names any vacant site, and a distance from the defect is from the nearest of that site and its H. r²SCAN and LAK are meta-GGAs, and HSE06 is a screened hybrid. A quadrupole coupling, as NMR sees it, is C_Q = eQV_zz/h, where V_zz is the largest principal value in size of the electric field gradient at the nucleus, with the atoms at rest and no spin. η is that tensor's asymmetry, from 0 to 1, and near 1 the sign of C_Q means little. Q is 2.85783 for ²H, −25.58 for ¹⁷O, 772 for ¹¹⁵In, 107 for ⁷¹Ga and 122 for ⁶⁷Zn, in mb (Pyykkö, Mol. Phys. 116, 1328, 2018), the last good to 8%. The cores are frozen, so their polarisation is left out. The atoms described are any H, any hydroxyl's O, the nearest metal to any H on metal and, where electrons are trapped, the nearby metal or pair of metals whose spheres gain most s electrons in r²SCAN. Beside an H, those must also match the metals that hold the electrons in our DFT code. If that leaves no O or no metal, the most changed one is added, which is that within 4 Å whose 1s level the defect moves most, up or down. In, Ga and Zn count as bonded to O within 2.65, 2.35 and 2.5 Å, and to H within 2.45, 2.2 and 2.25, and H to O within 1.3.", "film's_making": "The film is modelled by 7 cubic, periodic and stoichiometric cells of 153 atoms, with no surface and no hydrogen of their own. A learned potential cooled each from a melt, at 30 K/ps from 1,900 to 700 K, at no pressure. Most compositions were cooled more slowly, but those like this one then tend to crystallise. 3 more of this film's cells were dropped for beginning to crystallise. r²SCAN relaxed the cells to zero pressure, though a cube keeps a shear stress of about 1 GPa, and aged them: it put a vacancy (neutral, and +2) or a proton at each O, or a hydride beside each metal atom, relaxed, undid that and relaxed again, and kept any form that was over 0.04 eV lower with no O–O or metal–metal bond. A wider search can still find lower ones. A sputtered or ALD film isn't made so, and its structure may differ.", "known_errors": "Against PySCF's r²SCAN with all electrons in 11 small molecules, the gradients at In, Ga and Zn were on average 10 to 12% too small with the usual potentials, and 2 to 4% with semicore ones, which free the next s and p shells. With either they were about 4% too small at O, and 3% too large at H. In four cells of amorphous InGaZnO₄, semicore potentials raised In's by 10%, Ga's by 9% and Zn's by 4%. No value here is corrected for that. In five defects' cells with the usual potentials, a cutoff of 600 eV or four k-points moved an element's in r²SCAN by under 1% on average. No larger cell was tried, and no second code has repeated a film.", "lab_check": "Against seven measured couplings of Zn, Ga and O in crystalline oxides and hydroxides, r²SCAN's median miss was 20%, which misses our bar of 15%, LAK's 20% and HSE06's 18%. r²SCAN's were 20 to 26% too small at three Ga, 43% at the one Zn, and up to 17% too large at three O. With semicore potentials, which we tried afterwards, its median miss was 18%. We found none at In or H, or in a film.", "series": "Quadrupole couplings: oxygen vacancies in amorphous In–Zn oxide (In:Zn = 1:3)", "cell": {"name": "cell 4, site 77", "atoms_with_no_defect": "In18 Zn54 O81", "side_Å": 12.36, "film's_density_g/cm³": 6.03}, "charge": "+2", "metals_about_the_vacant_site_in_the_perfect_film": "InZn3", "atoms_within_4_Å_of_the_defect_or_described_below,_by_their_numbers_in_this_cell,_xyz_in_Å": "the vacant site: 0.00 0.00 0.00; Zn 68: -0.98 1.74 -0.64; In 4: 0.76 1.15 1.69; Zn 39: -1.65 -1.53 -0.30; Zn 47: 1.55 -1.61 -0.95; O 134: -1.27 1.61 1.37; O 95: -2.14 0.06 -1.33; O 111: 0.88 -0.89 2.24; O 80: 1.09 2.45 0.02; O 112: -0.13 -2.55 -0.94; O 116: 2.08 0.02 -1.84; O 126: -0.35 2.03 -2.44; In 12: 2.99 1.43 -0.57; Zn 20: 0.75 0.49 -3.25; O 88: -2.58 -1.97 1.30; O 84: 3.03 -1.74 0.22; O 140: 2.94 1.14 1.58; Zn 27: -1.97 -0.85 -3.03; O 124: -0.14 -1.22 -3.64; In 6: 3.08 -0.96 2.17; O 120: -2.56 2.94 -0.83", "about_this_form": ["A wider search in r²SCAN has since found a lower form at this site and charge.", "The film doesn't go back once this defect is undone, so its changes include a lasting rearrangement."], "nuclei": [{"nucleus": "¹⁷O of atom 95", "is": "the most changed O within 4 Å", "neighbours_(and_how_many_O_each_metal_has)": "Zn at 1.94 Å (4 O), Zn at 1.96 Å (3 O), Zn at 2.16 Å (5 O), In at 2.27 Å (6 O)", "from_the_defect_Å": 2.52, "in_the_perfect_film": "Zn at 1.99 Å (5 O), Zn at 2.04 Å (4 O), Zn at 2.08 Å (4 O), In at 2.19 Å (6 O)", "moved_from_there_Å": 0.65, "in_the_perfect_film_in_r²SCAN": {"C_Q_MHz": 4.27, "η": 0.58}, "C_Q_MHz": {"r²SCAN": 3.58, "LAK": 3.41, "HSE06": 3.73}, "η": {"r²SCAN": 0.58, "LAK": 0.6, "HSE06": 0.59}}, {"nucleus": "⁶⁷Zn of atom 39", "is": "the most changed metal within 4 Å", "neighbours": "O at 1.90, 1.93 and 1.96 Å; nearest metal Zn at 2.83 Å", "from_the_defect_Å": 2.27, "in_the_perfect_film": "O at 1.93, 1.95, 1.98 and 2.04 Å; nearest metal Zn at 2.69 Å", "moved_from_there_Å": 0.31, "in_the_perfect_film_in_r²SCAN": {"C_Q_MHz": 19.2, "η": 0.77}, "C_Q_MHz": {"r²SCAN": 48.8, "LAK": 50.0, "HSE06": 49.3}, "η": {"r²SCAN": 0.19, "LAK": 0.18, "HSE06": 0.2}}], "other_atoms_within_4_Å": {"columns": "the atom (and its neighbours), its distance from the defect in Å, C_Q in MHz in the perfect film in r²SCAN, the same here in r²SCAN, LAK and HSE06, and η here in r²SCAN", "rows": ["Zn 68 (5 O, was 4 O) 2.09 18.1 -23.0 -23.5 -23.8 0.61", "In 4 (5 O) 2.18 284 223 220 238 0.51", "Zn 47 (4 O) 2.43 22.1 32.7 33.2 33.2 0.53", "O 134 (InZn3) 2.47 3.31 5.64 5.22 5.91 0.19", "O 111 (In3Zn) 2.56 4.00 -3.97 -3.71 -4.22 0.76", "O 80 (In2Zn2, was InZn3) 2.68 2.02 2.79 2.69 2.91 0.93", "O 112 (InZn3) 2.72 3.16 3.50 3.40 3.58 0.33", "O 116 (InZn3) 2.78 -2.92 -2.16 -2.00 -2.32 0.75", "O 126 (InZn3) 3.19 -2.43 -1.79 -1.68 -1.98 0.35", "In 12 (5 O) 3.37 -78 -101 -99 -107 0.33", "Zn 20 (4 O) 3.37 26.1 -19.4 -19.8 -20.4 0.80", "O 88 (InZn3) 3.49 2.33 2.56 2.33 2.72 0.54", "O 84 (In2Zn2) 3.50 -2.03 -2.35 -2.25 -2.39 0.83", "O 140 (In3Zn) 3.52 2.50 2.61 2.51 2.67 0.65", "Zn 27 (4 O, was 5 O) 3.71 15.3 20.6 21.0 21.0 0.81", "O 124 (InZn3) 3.84 1.36 -2.78 -2.70 -2.89 0.67", "In 6 (6 O) 3.89 162 -117 -118 -123 0.62", "O 120 (In2Zn2, was In3Zn2) 3.99 1.05 -2.24 -2.12 -2.41 0.67"]}, "run_times": ["r²SCAN ground state, with core levels and field gradients, in VASP, 2 runs (152 to 153 atoms): 417 to 445 s each on 16 vCPUs (AMD EPYC).", "LAK ground state, with core levels and field gradients, in VASP (152 atoms): 321 s on 16 vCPUs (AMD EPYC).", "HSE06 ground state, with core levels and field gradients, in VASP (152 atoms): 1,718 s on 16 vCPUs (Intel Xeon)."]}